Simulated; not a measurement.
{"formula": "Ca2Ir4Ge3Si", "space_group": "P-4m2", "property": "relaxed structure and formation energy", "method": {"name": "r²SCAN", "program": "our DFT code", "known_error": "On alloys and other crystals with few anions or none in our tests, it missed measured formation enthalpies by 0.05 eV per atom and volumes by 1.5% on average. Its competing phases and elements may have used any of our builds. Put on one zero, their energies agreed within 0.13 meV per atom in nine of ten, but about one magnetic run in fifty ended in another state."}, "notes": ["A learned potential took the relaxation's first steps, and DFT finished it. No distortion of lower symmetry was looked for, except any that an order of spins or orbitals brings, so the crystal may be unstable against one.", "The values with spin–orbit coupling rest on a further run, with no atom moved. All the others leave it out. In our tests on six compounds, our DFT code and VASP differed by 0.01 eV per atom on average in the coupling's effect on the formation energy.", "The hull is built from a list of measured and predicted phases of these elements, in the same method. Most of those were relaxed by a learned potential and then loosely by DFT, which in a few left the potential's cell as it was.", "In our tests the cohesive energies of 22 transition metals missed by 0.4 eV per atom on average, and a compound carries its elements' errors in proportion.", "The states at the Fermi level are averaged over about 0.1 eV.", "A label such as Ir1 counts that element's sites, in the structure's order.", "The formation energy is relative to fcc Ca, fcc Ir, diamond Ge and diamond Si.", "Our list of phases has no other structure of this formula, so none was compared."], "structure": {"cell": {"a": 4.166, "c": 10.187}, "sites": [["Ca", "2g", 0, 0.5, 0.2499], ["Ir", "1a", 0, 0, 0], ["Ir", "1b", 0.5, 0.5, 0], ["Ir", "2g", 0, 0.5, 0.6254], ["Ge", "1c", 0.5, 0.5, 0.5], ["Ge", "2g", 0, 0.5, 0.8695], ["Si", "1d", 0, 0, 0.5]], "relaxed_in": "r²SCAN", "before_relaxation": {"source": "a calculated one from the Alexandria database", "space_group": "P-4m2", "cell": {"a": 4.212, "c": 10.222}, "sites": [["Ca", "2g", 0, 0.5, 0.252], ["Ir", "1a", 0, 0, 0], ["Ir", "1b", 0.5, 0.5, 0], ["Ir", "2g", 0, 0.5, 0.6248], ["Ge", "1c", 0.5, 0.5, 0.5], ["Ge", "2g", 0, 0.5, 0.8689], ["Si", "1d", 0, 0, 0.5]]}}, "values": {"formation_energy_eV_per_atom": -0.75, "energy_above_hull_meV_per_atom": 61, "cohesive_energy_eV_per_atom": 5.65, "band_gap_eV": 0.0, "states_at_fermi_level_per_eV_per_atom": 0.4, "unenhanced_sommerfeld_coefficient_mJ_per_K2_per_mol_of_atoms": 0.93, "density_g_per_cm3": 10.28, "volume_Å3_per_atom": 17.68, "magnetic_order": "none", "formation_energy_with_spin_orbit_eV_per_atom": -0.734, "band_gap_with_spin_orbit_eV": 0.0, "states_at_fermi_level_with_spin_orbit_per_eV_per_atom": 0.39, "dimensions_of_bonding": 3, "is_polar": false, "nearest_neighbours_Å": {"Ir–Ge": 2.44, "Ir–Si": 2.44, "Ca–Ge": 3.19}, "neighbours": {"Ca": "6 Ge (4 at 3.19 and 2 at 3.29 Å), 8 Ir (4 at 3.21 and 4 at 3.29 Å) and 2 Si at 3.29 Å [1 more Ge at 3.88 Å]", "Ir1 and Ir2": "4 Ge at 2.47 Å, 4 Ir at 2.95 Å and 4 Ca at 3.29 Å", "Ir3": "3 Ge (2 at 2.44 and 1 at 2.49 Å), 2 Si at 2.44 Å and 4 Ca at 3.21 Å", "Ge1": "4 Ir at 2.44 Å, 4 Si at 2.95 Å and 4 Ca at 3.29 Å", "Ge2": "5 Ir (4 at 2.47 and 1 at 2.49 Å) and 4 Ca at 3.19 Å", "Si": "4 Ir at 2.44 Å, 4 Ge at 2.95 Å and 4 Ca at 3.29 Å"}, "shortest_distances_of_other_pairs_Å": {"Ge–Ge": 3.97}, "lowest_mixture_of_other_formulas": [{"formula": "CaIr2Ge2", "space_group": "I4/mmm", "share_of_atoms": 0.5, "formation_energy_eV_per_atom": -0.736, "structure_is_from": "the Materials Project"}, {"formula": "CaIr2GeSi", "space_group": "I4mm", "share_of_atoms": 0.5, "formation_energy_eV_per_atom": -0.887, "structure_is_by_analogy": true}], "energy_above_that_mixture_meV_per_atom": 61}, "notes_on_the_results": {"notes": ["No lower state came from starting with parallel or opposed spins."]}, "run_times": {"relaxation_and_ground_state": ["The learned potential PET-MAD, first guess at the structure, which DFT may not use (10 atoms): 12 s on 4 vCPUs (AMD EPYC).", "Our DFT code, r²SCAN single point, 8 runs (10 atoms): from 14 s (196 k-points, light settings) to 29 s (196 k-points, spin-polarised, light settings) on 4 vCPUs (AMD EPYC), summing to 2.8 min.", "Our DFT code, r²SCAN single point, 4 runs (20 atoms, spin-polarised, light settings): from 19 s (98 k-points) to 35 s (108 k-points) on 16 vCPUs (AMD EPYC), summing to 1.7 min.", "Our DFT code, r²SCAN relaxation, 2 runs (10 atoms): 14 s (256 k-points, 5 steps) and 16 s (486 k-points, 6 steps) on 16 vCPUs (AMD EPYC).", "Our DFT code, r²SCAN single point with band energies (10 atoms, 256 k-points, bands at 126 k-points): 11 s on 16 vCPUs (AMD EPYC).", "Our DFT code, r²SCAN single point with density of states (10 atoms, 147 k-points, 1,176-point k-mesh for the density of states): 30 s on 4 vCPUs (AMD EPYC).", "Our DFT code, r²SCAN+SOC single point with density of states (10 atoms, 147 k-points, 1,176-point k-mesh for the density of states): 40 s on 16 vCPUs (AMD EPYC).", "Together these used 63 vCPU-minutes."]}}